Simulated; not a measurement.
{"formula": "CaNb2O6", "space_group": "P-31m", "property": "spin–orbit splittings at the band edges", "method": {"name": "r²SCAN with spin–orbit coupling", "program": "dft", "known_error": "In our tests on 11 semiconductors with no atom heavier than tellurium, r²SCAN's split-off energies were typically 5% under the measured ones (in Carrier and Wei, arXiv:cond-mat/0403409), while its gaps are usually too narrow, and its spin splittings have had only one test against measurement (Sakano et al., arXiv:1205.3005)."}, "notes": ["The bands, and so the gap, were made self-consistent with spin–orbit coupling, with no atom moved.", "The crystal has an inversion, which with time reversal keeps every level twofold, so no band's spins are split.", "The remaining notes are on the crystal's structure and ground state.", "In a wide-gap oxide of Ti, V, Nb, Ta, Mo or W, the gap in r²SCAN is typically 0 to 15% below the measured edge of absorption, by our tests."], "structure": {"cell": {"a": 5.276, "c": 4.953}, "sites": [["Ca", "1a", 0, 0, 0], ["Nb", "2d", "1/3", "2/3", 0.5], ["O", "6k", 0.3695, 0, 0.2829]], "relaxed_in": "r²SCAN", "starting_structure": "a calculated one from the Open Quantum Materials Database"}, "values": {"r²SCAN_gap_without_the_coupling_eV": 4.09, "r²SCAN_gap_with_the_coupling_eV": 4.09, "valence_top_at": "M", "conduction_bottom_at": "M", "valence_spin_splitting_meV": 0, "valence_spin_splitting_coefficient_α_eV_Å": 0, "conduction_spin_splitting_meV": 0, "conduction_spin_splitting_coefficient_α_eV_Å": 0}, "ground_state": {"method": "r²SCAN", "program": "dft", "energy_above_hull_meV_per_atom": 47, "magnetic_order": "none"}, "notes_on_the_results": {"notes": ["Without the coupling, neither edge is a threefold level that lies clear of the other bands, so no split-off energy is given.", "The remaining notes are on the crystal's structure and ground state.", "The crystal lies 47 meV per atom above another structure of this formula, a measured one (COD 9000191) in space group Pbcn."]}, "run_times": {"this_property": ["r²SCAN+SOC single point with band energies (9 atoms, 96 k-points, with a search for the band edges): 41 s on 16 vCPUs (Intel Xeon)."]}}